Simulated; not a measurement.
{"formula": "C6H20CuN10", "space_group": "P-1", "property": "refractive index and optical absorption", "method": {"name": "r²SCAN+rVV10 by independent particles, moved to HSE06's gap, without excitons, local fields, phonons or spin–orbit coupling", "program": "dft", "known_error": "We have no test on magnets, and in our tests on 54 other crystals with direct gaps over 1.2 eV, it missed the refractive index measured below the gap by 3% on average."}, "notes": ["In a magnet one shift for all transitions is crude, and those within an ion's own shell, which colour many such crystals, are missing. Local fields, which are strong in a molecule or a molecular ion, would lower the index most along its bonds, and can halve the birefringence.", "The onsets share the error of HSE06's gap. In our tests on 44 magnetic insulators of 3d metals, HSE06 missed the measured gap, mostly an edge of absorption, by 0.7 eV on average, and was usually too wide.", "Coordinates of k are in the reciprocal axes of the conventional cell.", "The remaining notes are on the crystal's structure and ground state.", "r²SCAN makes azides too stable beside N₂. So an azide can seem stable though the real one would release energy by giving off N₂.", "Without a U, the gap in r²SCAN+rVV10 of a compound with moments on an open d shell can be several times too narrow.", "r²SCAN+rVV10 can choose the wrong magnetic order, or give one to a crystal that really has none."], "caution": "Some of these results are doubtful; see the notes after them.", "values": {"refractive_index_at_long_wavelengths": 1.69, "electronic_permittivity": 2.86, "refractive_index_at_589_nm": 1.72, "refractive_index_at_589_nm_by_polarisation": {"at 50° from b": 1.57, "at 39° from c": 1.62, "at 12° from a": 1.94}, "birefringence_at_long_wavelengths": 0.335, "birefringence_at_589_nm": 0.363, "abbe_number": 38, "onset_of_direct_absorption_at_1_per_μm_eV": 3.79, "onset_above_band_gap_eV": 0.21, "onset_of_direct_absorption_at_10_per_μm_eV": 5.79, "direct_absorption_at_589_nm_per_μm": 0, "efficiency_of_an_ideal_solar_cell_0.5_μm_thick_by_direct_absorption_percent": 0.2}, "structure": {"cell": {"a": 6.493, "b": 6.62, "c": 8.162, "alpha": 92.05, "beta": 98.93, "gamma": 120.07}, "sites": [["Cu", "1a", 0, 0, 0], ["C", "2i", 0.0399, 0.7421, 0.702], ["C", "2i", 0.2021, 0.3048, 0.3961], ["C", "2i", 0.2675, 0.1214, 0.3538], ["N", "2i", 0.0457, 0.752, 0.884], ["N", "2i", 0.2697, 0.3399, 0.8401], ["N", "2i", 0.3045, 0.1148, 0.1799], ["N", "2i", 0.4175, 0.7445, 0.1512], ["N", "2i", 0.426, 0.298, 0.8447], ["H", "2i", 0.0713, 0.6018, 0.6611], ["H", "2i", 0.0966, 0.4044, 0.096], ["H", "2i", 0.1227, 0.9453, 0.3663], ["H", "2i", 0.1985, 0.7575, 0.9457], ["H", "2i", 0.1892, 0.9086, 0.6787], ["H", "2i", 0.1988, 0.3161, 0.5296], ["H", "2i", 0.3452, 0.4779, 0.3761], ["H", "2i", 0.3695, 0.0039, 0.1655], ["H", "2i", 0.4329, 0.1591, 0.4412], ["H", "2i", 0.4376, 0.2782, 0.1628]], "relaxed_in": "r²SCAN+rVV10", "starting_structure": "a measured one from the Crystallography Open Database"}, "ground_state": {"method": "r²SCAN+rVV10", "program": "dft", "energy_above_hull_meV_per_atom": 189, "magnetic_order": "ferromagnetic", "kind_of_order_is_decided_in_this_method": false}, "notes_on_the_results": {"notes": ["Every transition is moved up by 1.81 eV, which makes the least direct gap 3.78 eV, as in HSE06. The band gap in HSE06 is 3.58 eV, and without a phonon or the flip of a spin nothing is absorbed between the two.", "The transition across r²SCAN+rVV10's least direct gap, at a point near k = (0.61, −0.3, 0.18), is weak: its Kane energy 2|p|²/m is 0.01 eV, as a mean over polarisations. The first transition at that point whose mean Kane energy is 1 eV or more lies 2.06 eV higher.", "Some polarisation reaches 1 per μm at 3.78 eV, but from 4.69 to 5.16 eV none does, and only at 6.46 eV do they all. The first polarisation lies at 51° from b and the last at 35° from b, 29° apart. In between, the strongest absorption falls back to 0.00 per μm, at 4.84 eV.", "Up to 11 eV, the mean ε₂, smoothed by 0.1 eV, has peaks of 0.27 at 4.6 eV, 1.7 at 5.9 eV, 1.4 at 6.3 eV and 4.7 at 7.6 eV.", "A weaker band lies below the main absorption, and the onset at 1 per μm may be either's.", "The remaining notes are on the crystal's structure and ground state.", "Its volume ends 7% smaller than in the measured structure from which it began. The calculation leaves out thermal and zero-point expansion.", "The magnetic order is undecided, since the lowest states are too close to rank with confidence."]}, "run_times": {"this_property": ["HSE06 single point with band energies (37 atoms, 32 k-points, bands at 4 k-points, spin-polarised): 63 s on 16 vCPUs (AMD EPYC).", "r²SCAN+rVV10 single point with independent-particle optics (37 atoms, 144 k-points, 36-point k-mesh for the optics, 137 bands, k·p interpolation between the k-points, spin-polarised): 46 s on 16 vCPUs (AMD EPYC).", "r²SCAN+rVV10 single point with independent-particle optics (37 atoms, 144 k-points, 1 k-point for the optics, 47 empty bands, spin-polarised): 76 s on 16 vCPUs (AMD EPYC).", "Together these used 49 vCPU-minutes."]}}